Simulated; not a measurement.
{"formula": "CsSmS2", "space_group": "R-3m", "property": "Seebeck coefficient against doping and temperature", "of": {"carriers": "holes"}, "method": {"name": "Boltzmann equation at a constant relaxation time, on HSE06's bands without spin–orbit coupling, as our own script fitted them to its levels and r²SCAN's", "program": "Our DFT code and BoltzTraP2 26.3.1", "known_error": "In our only tests with gaps over 1 eV in r²SCAN, on three oxides and TiCoSb, whose gaps reach 2.2 eV, it fell short of all 14 measured coefficients, typically by a third. Those tests were with spin–orbit coupling. Our checks add no k-points between the lines that a note describes, so a value can occasionally be off by several times what they show, above all where many bands cross near an edge, as in a supercell."}, "notes": ["Each mass is that of one parabolic band with as many holes and the same conductivity or Seebeck coefficient.", "The values without an axis are for grains of all orientations side by side.", "While one sign of carrier conducts, the coefficient depends on how the relaxation time changes with energy, and not on its length. The second set of values has scattering in proportion to the density of states, which in doped crystals missed measurements by more, nearly always falling short, and sometimes had the wrong sign.", "Doping only moves the Fermi level in the static crystal's bands, which is crude at 10²¹ per cm³. Phonon drag and polarons are left out, and whether the crystal can be so doped or so heated isn't calculated.", "The remaining notes are on the crystal's structure and ground state.", "Sm is calculated as trivalent, with its 4f electrons held in the core, so their moment and levels are left out. Its PAW file is pslibrary's, regenerated with an added f projector that was set by agreement with VASP.", "Sm's empty 4f level may really lie below the conduction band, and narrow the gap.", "The gap in r²SCAN+rVV10 is usually too narrow, unless a real 4f level lies inside it."], "caution": "Some of these results are doubtful; see the notes after them.", "values": {"net_doping_per_cm3": [1e+18, 1e+19, 1e+20, 1e+21], "seebeck_coefficient_microvolt_per_K": {"300 K": [573, 376, 192, 83], "600 K": [697, 499, 306, 150], "900 K": [770, 572, 376, 198]}, "seebeck_coefficient_with_scattering_by_density_of_states_microvolt_per_K": {"300 K": [508, 312, 128, 4], "600 K": [608, 410, 216, 64], "900 K": [678, 480, 285, 117]}, "seebeck_coefficient_by_axis_microvolt_per_K": {"a": {"300 K": [574, 377, 192, 73], "600 K": [690, 492, 300, 142], "900 K": [764, 566, 370, 193]}, "c": {"300 K": [569, 373, 198, 159], "600 K": [756, 559, 369, 200], "900 K": [813, 615, 418, 224]}}, "conductivity_over_relaxation_time_1e18_per_ohm_m_s": {"300 K": [0.03, 0.3, 2.9, 20], "600 K": [0.023, 0.23, 2.2, 18], "900 K": [0.018, 0.18, 1.8, 16]}, "conductivity_over_relaxation_time_by_axis_1e18_per_ohm_m_s": {"a": {"300 K": [0.042, 0.42, 4.0, 27], "600 K": [0.031, 0.31, 3.0, 23], "900 K": [0.024, 0.24, 2.4, 21]}, "c": {"300 K": [0.0069, 0.068, 0.61, 6.6], "600 K": [0.0067, 0.067, 0.67, 7.4], "900 K": [0.007, 0.07, 0.7, 7.2]}}, "fermi_level_below_the_valence_band_top_eV": {"300 K": [-0.11, -0.05, 0.02, 0.14], "600 K": [-0.28, -0.16, -0.04, 0.11], "900 K": [-0.49, -0.31, -0.13, 0.07]}, "conductivity_mass_in_electron_masses": {"300 K": [0.92, 0.93, 0.98, 1.4], "600 K": [1.2, 1.2, 1.3, 1.6], "900 K": [1.5, 1.5, 1.6, 1.7]}, "seebeck_mass_in_electron_masses": {"300 K": [1.9, 1.9, 1.9, 2.9], "600 K": [2.4, 2.4, 2.5, 3.1], "900 K": [2.8, 2.9, 2.9, 3.1]}, "highest_power_factor_over_relaxation_time_1e10_W_per_m_K2_s": {"300 K": 14, "600 K": 41, "900 K": 64}, "doping_at_that_power_factor_per_cm3": {"300 K": 1e+21, "600 K": 1e+21, "900 K": 1e+21}, "seebeck_coefficient_at_that_power_factor_microvolt_per_K": {"300 K": 83, "600 K": 150, "900 K": 198}, "with_a_coefficient_of_at_least_100_microvolt_per_K": {"highest_power_factor_over_relaxation_time_1e10_W_per_m_K2_s": {"300 K": 12}, "doping_at_that_power_factor_per_cm3": {"300 K": 5e+20}, "seebeck_coefficient_at_that_power_factor_microvolt_per_K": {"300 K": 101}}, "gap_of_these_bands_eV": 2.99}, "structure": {"cell": {"a": 4.146, "c": 24.129}, "sites": [["Cs", "3a", 0, 0, 0], ["Sm", "3b", 0, 0, 0.5], ["S", "6c", 0, 0, 0.2288]], "relaxed_in": "r²SCAN+rVV10", "starting_structure": "a calculated one from the Materials Project"}, "ground_state": {"method": "r²SCAN+rVV10", "program": "our DFT code", "energy_above_hull_meV_per_atom": 0, "magnetic_order_without_4f_moments": "none"}, "notes_on_the_results": {"notes": ["The bands are r²SCAN's, corrected by a fit to HSE06's own levels at 56 k-points. Near the edges the fit misses a point that is left out of it by about 1 meV, on average.", "The bands have a gap of 2.99 eV, against a gap of 2.44 eV in r²SCAN. The 4f electrons of Sm are held in the core. That leaves out their moments, which would scatter the carriers, and their levels, which may lie in the gap and trap them.", "Within 0.3 eV of their top, the valence bands have maxima at Γ (one valley, shared by 2 bands), at Γ (one valley, 0.13 eV lower) and at a point near k = (0.23, 0, 0.93) (6 valleys, 0.15 eV lower). Here k is in the reciprocal axes of the conventional cell. Valleys with a barrier of under 15 meV between them count as one. Where two bands cross, the interpolation can make the crossing look like a valley.", "These bands leave out spin–orbit coupling, which our DFT code can't give with the PAW files that we made to hold 4f in the core. It would change the coefficient wherever it splits or moves a band's edge, and may well split the holes', which several bands share. In VASP's r²SCAN, the bands have a gap of 2.39 eV with it, and a gap of 2.45 eV without.", "The sums count the calculated bands' states within 1.2 eV of the band edges, with BoltzTraP2's limit on the Fermi function's argument (fd._FD_XMAX) set to 60. For the second set, our script finds the mean squared velocity at each energy in bins of 0.005 meV, on up to eight randomly shifted k-meshes.", "BoltzTraP2 interpolated the bands from 1,470 k-points that symmetry leaves distinct, and misses further points near the edges by about 1 meV. The crystal's lattice planes lie up to 8.0 Å apart, so each k-point near a band edge was put on a line of 16 across the zone, at right angles to those planes. As a check, the sums were repeated with lines of half as many, and with a Fourier series that is smoother from one line to the next, each time with other random shifts. That changes the given tables of Seebeck coefficients and conductivities by 5% or less, with a coefficient's size taken as at least 86 μV/K and at most 500.", "The highest power factor is sought among the dopings of 10¹⁷ to 10²¹ per cm³ that give the coefficient the carriers' own sign, and leave the Fermi level within 0.5 eV of the gap. At 300, 600 and 900 K it is still rising at one of those limits. At 300 K its coefficient is under 100 μV/K in size, so the carriers' own conduction of heat would leave a poor thermoelectric."]}, "run_times": {"this_property": ["Our DFT code, r²SCAN single point, 2 runs (4 atoms): 3 s (100 k-points) and 7 s (392 k-points) on 4 vCPUs.", "Our DFT code, r²SCAN single point with band energies, 7 runs (4 atoms, 100 k-points): from 4 s (bands at 50 k-points) to 20 s (bands at 131 k-points) on 4 vCPUs, summing to 76 s.", "Gaussian-process model of a hybrid's correction to the bands, 3 runs: 1 to 2 s each on 4 vCPUs (AMD EPYC), summing to 5 s.", "Our DFT code, HSE06 single point with band energies, 2 runs (4 atoms, 49 k-points, light settings): 77 s (bands at 20 k-points) and 1.7 min (bands at 28 k-points) on 16 vCPUs (Intel Xeon).", "Our DFT code, r²SCAN single point with band energies, 5 runs (4 atoms, 100 k-points): from 12 s (bands at 239 k-points) to 14 s (bands at 238 k-points) on 16 vCPUs (Intel Xeon), summing to 64 s.", "BoltzTraP2, band interpolation and Boltzmann transport, 3 runs (4 atoms, 4 bands): from 13 s to 24 s (both of those: 1,470 irreducible k-points) on 4 vCPUs (AMD EPYC), summing to 52 s.", "BoltzTraP2, band interpolation and search for valleys (4 atoms, 4 bands, 283 irreducible k-points): 4 s on 4 vCPUs (AMD EPYC).", "Together these used 74 vCPU-minutes."]}}